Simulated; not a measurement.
{"formula": "Zr2TiIn", "space_group": "C2/m", "property": "plasma frequency and Fermi velocity", "method": {"name": "r²SCAN", "program": "The DFT code and BoltzTraP2 26.3.1", "known_error": "In our tests on 28 metals, its plasma frequencies missed the measured ones by 13% in the median and were mostly too high, most of all in the magnets Fe and FeSn, at 1.7 and 2.6 times the measured."}, "notes": ["BoltzTraP2 interpolated the bands from 902 irreducible k-points. The sums over the Fermi surface are at 300 K, without spin–orbit coupling. The plasma frequency is Drude's, unscreened. All electrons are taken to have one mean free path λ, which isn't calculated. Correlations that make electrons heavier are left out.", "These are the figures of the magnetic order that is given, and can change much with that order.", "The remaining notes are on the crystal's structure and ground state.", "r²SCAN can give a metal moments that are too large, or that the real one lacks, and can choose the wrong order."], "values": {"plasma_frequency_eV": 1.85, "rms_fermi_velocity_1e5_m_per_s": 1.85, "resistivity_times_mean_free_path_1e-16_ohm_m2": 29.4, "lowest_plasma_frequency_eV": 1.51, "highest_plasma_frequency_eV": 2.09, "resistivity_times_mean_free_path_along_best_axis_1e-16_ohm_m2": 25.3, "resistivity_times_mean_free_path_along_worst_axis_1e-16_ohm_m2": 38.7}, "structure": {"cell": {"a": 10.418, "b": 6.343, "c": 5.257, "beta": 99.5}, "sites": [["Zr", "8j", 0.1222, 0.2512, 0.2841], ["Ti", "4i", 0.1177, 0, 0.7909], ["In", "4i", 0.3618, 0, 0.2053]], "relaxed_in": "r²SCAN", "starting_structure": "a calculated one from the Alexandria database"}, "ground_state": {"method": "r²SCAN", "program": "dft", "energy_above_hull_meV_per_atom": 42, "magnetic_order": "antiferromagnetic"}, "notes_on_the_results": {"notes": ["The plasma frequency is 2.09 eV along b, 1.89 at 20° from [10−1] and 1.51 at 17° from [101], with a root mean square of 1.85. On their own k-mesh, these sums have 0.82 states per eV and atom at the Fermi level.", "The resistivity times λ is 25.3 × 10⁻¹⁶ Ω m² along b, 27.2 at 26° from [10−1] and 38.7 at 11° from [101], with a harmonic mean of 29.4."]}, "run_times": {"this_property": ["r²SCAN single point with band energies, 5 runs (8 atoms, 512 k-points, spin-polarised): from 42 s (bands at 121 k-points) to 65 s (bands at 320 k-points) on 16 vCPUs (AMD EPYC), summing to 4.4 min.", "BoltzTraP2, band interpolation and Boltzmann transport, 3 runs (8 atoms, 10 bands): from 4 s (121 irreducible k-points) to 8 s (902 irreducible k-points) on 4 vCPUs (AMD EPYC), summing to 17 s.", "Together these used 71 vCPU-minutes."]}}